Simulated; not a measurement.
{"formula": "Sc3Fe7Ga2", "space_group": "R-3m", "property": "plasma frequency and Fermi velocity", "method": {"name": "r²SCAN", "program": "The DFT code and BoltzTraP2 26.3.1", "known_error": "In our tests on 28 metals, its plasma frequencies missed the measured ones by 13% in the median and were mostly too high, most of all in the magnets Fe and FeSn, at 1.7 and 2.6 times the measured."}, "notes": ["BoltzTraP2 interpolated the bands from 826 irreducible k-points. The sums over the Fermi surface are at 300 K, without spin–orbit coupling. The plasma frequency is Drude's, unscreened. All electrons are taken to have one mean free path λ, which isn't calculated. Correlations that make electrons heavier are left out.", "These are the figures of the magnetic order that is given, and can change much with that order.", "The remaining notes are on the crystal's structure and ground state.", "r²SCAN puts the magnetic metals Cr, Fe and Co too low in energy beside many of their compounds, so one that has been made can seem unstable, most of all where that element is among its competing phases.", "r²SCAN can give a metal moments that are too large, or that the real one lacks, and can choose the wrong order."], "structure": {"cell": {"a": 5.04, "c": 23.978}, "sites": [["Sc", "3a", 0, 0, 0], ["Sc", "6c", 0, 0, 0.1416], ["Fe", "3b", 0, 0, 0.5], ["Fe", "18h", 0.1665, 0.8335, 0.2488], ["Ga", "6c", 0, 0, 0.3328]], "relaxed_in": "r²SCAN", "starting_structure": "a guess, made by putting other elements into a known structure and scaling its cell"}, "values": {"plasma_frequency_eV": 3.38, "rms_fermi_velocity_1e5_m_per_s": 3.4, "resistivity_times_mean_free_path_1e-16_ohm_m2": 17.3, "lowest_plasma_frequency_eV": 2.77, "highest_plasma_frequency_eV": 4.36, "resistivity_times_mean_free_path_along_best_axis_1e-16_ohm_m2": 13.0, "resistivity_times_mean_free_path_along_worst_axis_1e-16_ohm_m2": 20.6, "spin_polarisation_of_current_percent": 58}, "ground_state": {"method": "r²SCAN", "program": "dft", "energy_above_hull_meV_per_atom": 46, "magnetic_order": "ferrimagnetic"}, "notes_on_the_results": {"notes": ["The plasma frequency is 2.77 eV in the ab plane and 4.36 along c, with a root mean square of 3.38.", "The resistivity times λ is 20.6 × 10⁻¹⁶ Ω m² in the ab plane and 13.0 along c, with a harmonic mean of 17.3.", "The mean plasma frequency is 3.01 eV for the majority spin and 1.55 eV for the minority spin, which add in squares. In these sums the two spins have 0.20 and 0.36 states per eV and atom, with root-mean-square velocities of 5.06 and 1.94 × 10⁵ m/s. With one relaxation time, the current's spin polarisation is 58%, in favour of the majority spin."]}, "run_times": {"this_property": ["r²SCAN single point with band energies, 8 runs (12 atoms, 784 k-points, spin-polarised): from 20 s (bands at 58 k-points) to 3.4 min (bands at 396 k-points) on 16 vCPUs, summing to 8.5 min.", "BoltzTraP2, band interpolation and Boltzmann transport, 4 runs (12 atoms, 14 bands): from 7 s (58 irreducible k-points) to 12 s (826 irreducible k-points) on 4 vCPUs (AMD EPYC), summing to 34 s.", "Together these used 2.3 vCPU-hours."]}}